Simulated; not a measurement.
{"formula": "Ba3Sc2O6", "space_group": "I4/mmm", "property": "electronic permittivity and Born charges", "method": {"name": "HSE06 perturbation theory, with the ions held, on the structure from r²SCAN", "program": "dft", "known_error": "In our tests of HSE06 on 19 crystals without moments, the electronic permittivity was typically 2% from the measured one, and at worst 35% too low."}, "notes": ["The indices and the reflectance, at normal incidence, hold well below the gap and above the vibrations, and the polarisability is by Clausius and Mossotti's relation. A single permittivity is a mean over directions, and the single index and the reflectance follow from the mean electronic permittivity. The principal indices are listed lowest first, and the birefringence is their spread.", "Tensors have x along a and y in the plane of a and b, and a Born tensor is that of the atom at its site's listed position, with a row for each direction of the field. An element's sites are numbered in the structure's order.", "The structure's stability wasn't tested in HSE06.", "The remaining notes are on the crystal's structure and ground state.", "The gap in r²SCAN is typically 20 to 30% too narrow, by our tests."], "structure": {"cell": {"a": 4.15, "c": 21.412}, "sites": [["Ba", "2a", 0, 0, 0], ["Ba", "4e", 0, 0, 0.1817], ["Sc", "4e", 0, 0, 0.3971], ["O", "4e", 0, 0, 0.3058], ["O", "8g", 0, 0.5, 0.0856]], "relaxed_in": "r²SCAN", "starting_structure": "a calculated one, made by putting other elements into a structure from the Materials Project or the Crystallography Open Database and relaxing it with the learned potential PET-OMat"}, "values": {"electronic_permittivity": 3.73, "refractive_index": 1.93, "principal_refractive_indices": [1.928, 1.928, 1.94], "birefringence": 0.013, "reflectance_below_the_gap": 0.101, "electronic_polarisability_Å3_per_formula_unit": 21.0, "electronic_permittivity_tensor": [[3.72, 0, 0], [0, 3.72, 0], [0, 0, 3.77]], "born_charges_e": [{"site": "Ba1", "mean": 2.71, "tensor": [[2.32, 0, 0], [0, 2.32, 0], [0, 0, 3.5]]}, {"site": "Ba2", "mean": 2.6, "tensor": [[2.49, 0, 0], [0, 2.49, 0], [0, 0, 2.84]]}, {"site": "Sc", "mean": 3.46, "tensor": [[3.93, 0, 0], [0, 3.93, 0], [0, 0, 2.52]]}, {"site": "O1", "mean": -2.36, "tensor": [[-1.98, 0, 0], [0, -1.98, 0], [0, 0, -3.12]]}, {"site": "O2", "mean": -2.53, "tensor": [[-3.36, 0, 0], [0, -2.24, 0], [0, 0, -1.99]]}]}, "ground_state": {"method": "r²SCAN", "program": "dft", "energy_above_hull_meV_per_atom": 0, "magnetic_order": "none"}, "run_times": {"this_property": ["HSE06 single point (11 atoms, 25 k-points): 19 s on 16 vCPUs (AMD EPYC).", "HSE06 DFPT permittivity and Born charges with their ground state (11 atoms, 25 k-points): 93 s on 16 vCPUs (AMD EPYC).", "Together these used 30 vCPU-minutes."]}}